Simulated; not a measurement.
{"formula": "SrLaY2S4", "space_group": "P2/m", "property": "plasma frequency and Fermi velocity", "method": {"name": "r²SCAN", "program": "The DFT code and BoltzTraP2 26.3.1", "known_error": "In our tests on 28 metals, its plasma frequencies missed the measured ones by 13% in the median and were mostly too high, most of all in the magnets Fe and FeSn, at 1.7 and 2.6 times the measured."}, "notes": ["BoltzTraP2 interpolated the bands from 6168 irreducible k-points. The sums over the Fermi surface are at 300 K, without spin–orbit coupling. The plasma frequency is Drude's, unscreened. All electrons are taken to have one mean free path λ, which isn't calculated. Correlations that make electrons heavier are left out."], "structure": {"cell": {"a": 7.002, "b": 4.021, "c": 7.058, "beta": 109.11}, "sites": [["Sr", "1a", 0, 0, 0], ["La", "1e", 0.5, 0.5, 0], ["Y", "1f", 0, 0.5, 0.5], ["Y", "1g", 0.5, 0, 0.5], ["S", "2m", 0.2425, 0, 0.7297], ["S", "2n", 0.2565, 0.5, 0.2703]], "relaxed_in": "r²SCAN", "starting_structure": "a calculated one from the Alexandria database"}, "values": {"plasma_frequency_eV": 4.52, "rms_fermi_velocity_1e5_m_per_s": 6.81, "resistivity_times_mean_free_path_1e-16_ohm_m2": 17.3, "lowest_plasma_frequency_eV": 4.36, "highest_plasma_frequency_eV": 4.7, "resistivity_times_mean_free_path_along_best_axis_1e-16_ohm_m2": 16.4, "resistivity_times_mean_free_path_along_worst_axis_1e-16_ohm_m2": 18.3}, "ground_state": {"method": "r²SCAN", "program": "dft", "energy_above_hull_meV_per_atom": 26, "magnetic_order": "none"}, "notes_on_the_results": {"notes": ["The plasma frequency is 4.70 eV along b, 4.50 at 9° from the normal to the ab plane and 4.36 at 9° from a, with a root mean square of 4.52. On their own k-mesh, these sums have 0.40 states per eV and atom at the Fermi level.", "The resistivity times λ is 16.4 × 10⁻¹⁶ Ω m² along b, 17.2 at 18° from the normal to the ab plane and 18.3 at 18° from a, with a harmonic mean of 17.3."]}, "run_times": {"this_property": ["r²SCAN single point with band energies, 11 runs (8 atoms, 240 k-points): from 8 s (bands at 113 k-points) to 32 s (bands at 2,056 k-points) on 16 vCPUs (AMD EPYC), summing to 3.4 min.", "BoltzTraP2, band interpolation and Boltzmann transport, 4 runs (8 atoms, 4 bands): from 5 s (113 irreducible k-points) to 24 s (2,194 irreducible k-points) on 4 vCPUs (AMD EPYC), summing to 40 s.", "BoltzTraP2, band interpolation and Boltzmann transport (8 atoms, 4 bands, 6,168 irreducible k-points): 88 s on 32 vCPUs (AMD EPYC).", "Together these used 1.7 vCPU-hours."]}}